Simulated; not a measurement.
{"formula": "Cs2Ba3Cu2Sb2S10", "space_group": "C2/m", "property": "relaxed structure and formation energy", "method": {"name": "r²SCAN+rVV10", "program": "dft", "known_error": "On compounds with a large volume per atom in our tests, it missed measured formation enthalpies by 0.06 eV per atom and volumes by 1.7% on average. Its competing phases and elements may have used any of our builds. Put on one zero, their energies agreed within 0.13 meV per atom in nine of ten, but about one magnetic run in fifty ended in another state."}, "notes": ["A learned potential took the relaxation's first steps, and DFT finished it. No distortion of lower symmetry was looked for, except any that an order of spins or orbitals brings, so the crystal may be unstable against one.", "The values with spin–orbit coupling rest on a further run, with no atom moved. All the others leave it out.", "The hull is built from a list of measured and predicted phases of these elements, in the same method. Most of those were relaxed by a learned potential and then loosely by DFT, which in a few left the potential's cell as it was.", "In our tests the cohesive energies of 22 transition metals missed by 0.4 eV per atom on average, and a compound carries its elements' errors in proportion.", "A label such as Ba1 counts that element's sites, in the structure's order.", "Our list of phases has no other structure of this formula, so none was compared.", "r²SCAN+rVV10 puts Cu's and Ag's filled d levels too high, so such a compound's gap is typically 0.6 to 1.1 eV too narrow, and can close."], "values": {"formation_energy_eV_per_atom": -1.268, "energy_above_hull_meV_per_atom": 0, "cohesive_energy_eV_per_atom": 4.05, "band_gap_eV": 1.55, "gap_is_direct": false, "least_direct_gap_eV": 1.64, "density_g_per_cm3": 4.55, "volume_Å3_per_atom": 26.28, "magnetic_order": "none", "formation_energy_with_spin_orbit_eV_per_atom": -1.266, "band_gap_with_spin_orbit_eV": 1.54, "least_direct_gap_with_spin_orbit_eV": 1.63, "dimensions_of_bonding": 3, "is_polar": false, "nearest_neighbours_Å": {"S–S": 2.15, "Cu–S": 2.26, "Sb–S": 2.43, "Ba–S": 3.2, "Cs–S": 3.48}, "neighbours": {"Cs": "9 S at 3.48 to 3.72 Å", "Ba1": "8 S (4 at 3.20 and 4 at 3.25 Å)", "Ba2": "11 S at 3.26 to 3.79 Å and 2 Cu at 3.40 Å", "Cu": "4 S (2 at 2.26 and 2 at 2.39 Å) [CuS₄ tetrahedron, angles 100 to 122°]", "Sb": "3 S at 2.43 Å [SbS₃ trigonal pyramid]", "S1": "2 Cu at 2.39 Å, 1 Sb at 2.43 Å, 1 Cs at 3.56 Å and 3 Ba (1 at 3.62 and 2 at 3.79 Å)", "S2": "1 S at 2.15 Å, 1 Cu at 2.26 Å (S–S–Cu 119°), 3 Ba (1 at 3.25, 1 at 3.38 and 1 at 3.52 Å) and 2 Cs at 3.48 and 3.72 Å", "S3": "1 Sb at 2.43 Å, 3 Ba (1 at 3.20, 1 at 3.26 and 1 at 3.28 Å) and 2 Cs at 3.50 and 3.61 Å"}, "shortest_distances_of_other_pairs_Å": {"Cu–Cu": 3.08, "Cu–Sb": 3.57, "Sb–Sb": 3.74, "Ba–Sb": 3.9, "Cs–Cs": 3.93}, "lowest_mixture_of_other_formulas": [{"formula": "Ba3Sb2S7", "space_group": "C2/c", "share_of_atoms": 0.474, "formation_energy_eV_per_atom": -1.464, "structure_is_from": "the Materials Project"}, {"formula": "Cs3SbS4", "space_group": "Pnma", "share_of_atoms": 0.21, "formation_energy_eV_per_atom": -1.135, "structure_is_from": "the Materials Project"}, {"formula": "CsCu3S3", "space_group": "Pm-3n", "share_of_atoms": 0.184, "formation_energy_eV_per_atom": -0.623, "structure_is_from": "Alexandria"}, {"formula": "BaCuS2", "space_group": "P4/nmm", "share_of_atoms": 0.105, "formation_energy_eV_per_atom": -1.389, "structure_is_from": "the Materials Project"}, {"formula": "BaS", "space_group": "Fm-3m", "share_of_atoms": 0.026, "formation_energy_eV_per_atom": -2.448, "structure_is_from": "the Materials Project"}], "energy_above_that_mixture_meV_per_atom": -10}, "structure": {"cell": {"a": 16.109, "b": 7.41, "c": 9.362, "beta": 116.67}, "sites": [["Cs", "4i", 0.2888, 0, 0.0665], ["Ba", "2a", 0, 0, 0], ["Ba", "4i", 0.1655, 0, 0.5117], ["Cu", "4h", 0, 0.2923, 0.5], ["Sb", "4i", 0.4336, 0, 0.7772], ["S", "4i", 0.3844, 0, 0.4906], ["S", "8j", 0.063, 0.1448, 0.7359], ["S", "8j", 0.1677, 0.2554, 0.2267]], "relaxed_in": "r²SCAN+rVV10", "before_relaxation": {"source": "a calculated one from the Open Quantum Materials Database", "space_group": "C2/m", "cell": {"a": 16.332, "b": 7.494, "c": 9.458, "beta": 116.4}, "sites": [["Cs", "4i", 0.2908, 0, 0.069], ["Ba", "2a", 0, 0, 0], ["Ba", "4i", 0.1656, 0, 0.5123], ["Cu", "4h", 0, 0.2924, 0.5], ["Sb", "4i", 0.4326, 0, 0.7769], ["S", "4i", 0.3854, 0, 0.4914], ["S", "8j", 0.062, 0.1442, 0.7358], ["S", "8j", 0.1677, 0.2548, 0.2274]]}}, "notes_on_the_results": {"notes": ["Through its 8 S, Ba1 shares faces with 2 Ba, edges with 2 Ba, and corners with 4 Ba, 4 Cu and 4 Sb. Through its 11 S, Ba2 shares faces with 4 Ba, 2 Cu and 1 Sb, edges with 1 Ba and 2 Sb, and corners with 4 Ba and 4 Cu. Through its 4 S, Cu shares faces with 2 Ba, an edge with 1 Cu, and corners with 6 Ba and 2 Sb. Through its 3 S, Sb shares a face with 1 Ba, edges with 2 Ba, and corners with 2 Ba and 2 Cu. That count leaves out Cs.", "The formation energy is relative to bcc Cs, bcc Ba, fcc Cu, rhombohedral Sb and orthorhombic S₈.", "The relaxed crystal is itself among the listed phases, one from our own calculations.", "No moments survive from a start with parallel spins.", "The band gap is indirect, from a point near k = (1.03, 0.4, −0.47) to a point near k = (0.5, 0.27, 0.17). The least direct gap lies at a point near k = (0.64, 0.34, 0.16). Here k is in the reciprocal axes of the conventional cell."]}, "run_times": {"relaxation_and_ground_state": ["r²SCAN+rVV10 single point, 2 runs (19 atoms): 11 s (24 k-points, spin-polarised) and 25 s (100 k-points) on 16 vCPUs.", "r²SCAN+rVV10 single point (19 atoms, 16 k-points): 16 s on 4 vCPUs (AMD EPYC).", "r²SCAN+rVV10 relaxation (19 atoms, 24 k-points, 6 steps): 13 s on 16 vCPUs (AMD EPYC).", "r²SCAN+rVV10 single point with band energies, 3 runs (19 atoms, 3×3×3 k-mesh): from 13 s (bands at 34 k-points) to 21 s (bands at 68 k-points) on 16 vCPUs (AMD EPYC), summing to 50 s.", "r²SCAN+rVV10+SOC single point with band energies (19 atoms, 16 k-points, bands at 14 k-points): 29 s on 16 vCPUs (AMD EPYC).", "Together these used 35 vCPU-minutes."]}}